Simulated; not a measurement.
{"formula": "Ba2CePtO6", "space_group": "Fm-3m", "property": "electric field gradients and quadrupole couplings", "method": {"name": "r²SCAN", "program": "dft", "known_error": "In our tests on 74 crystals, 83 quadrupole couplings of various elements lay typically 10% from the measured ones, and within 25% four times in five, though small ones can be far off."}, "notes": ["The gradients are for atoms at rest. Vzz is the tensor's principal value of largest size. A coupling is the size of eQVzz/h, for the isotope's tabulated quadrupole moment Q (Stone, IAEA, INDC(NDS)-0833, 2021).", "Spin–orbit coupling is left out, which can move the gradients at and beside Ce and Pt. In our tests it moved some heavy elements' by next to nothing, and Bi's in Bi₂Se₃ by over half.", "The remaining notes are on the crystal's structure and ground state.", "In our tests on compounds of Rh, Ir, Pd, Pt or Au with oxygen or a halogen, the gap in r²SCAN was typically 30 to 50% narrower than HSE06's, which may itself be too wide.", "With spin–orbit coupling a gap in r²SCAN is usually too narrow, so it needn't be nearer the real one than the gap without."], "structure": {"cell": {"a": 8.437}, "sites": [["Ba", "8c", 0.25, 0.25, 0.25], ["Ce", "4a", 0, 0, 0], ["Pt", "4b", 0.5, 0.5, 0.5], ["O", "24e", 0.2615, 0, 0]], "relaxed_in": "r²SCAN", "starting_structure": "a measured one from the Crystallography Open Database"}, "values": {"sites": {"Ba": {"Vzz_1e21_V_per_m2": 0.0}, "Ce": {"Vzz_1e21_V_per_m2": 0.0}, "Pt": {"Vzz_1e21_V_per_m2": 0.0}, "O": {"Vzz_1e21_V_per_m2": 9.75, "asymmetry": 0.0, "Vzz_axis": "along ⟨100⟩ (along its bonds to Ce and Pt)", "isotope": "17O", "quadrupole_coupling_size_MHz": 6.03, "highest_NQR_line_MHz": 1.81}}}, "ground_state": {"method": "r²SCAN", "program": "dft", "energy_above_hull_meV_per_atom": 0, "magnetic_order": "none"}, "notes_on_the_results": {"notes": ["Among the atoms of O, Vzz lies along 3 different directions.", "By Löwdin's projections, O's p orbital along the axis of Vzz holds 1.46 electrons, and the two across it 1.72 each on average. These counts move charge from anions to cations, so they compare only between sites with like neighbours, and to about 0.03 electron. In our tests such counts followed large changes of a gradient, but not always those of about 10%."]}, "run_times": {"this_property": ["r²SCAN single point with electric field gradients (10 atoms, 7×7×7 k-mesh): 11 s on 4 vCPUs (AMD EPYC).", "r²SCAN single point (10 atoms, 7×7×7 k-mesh): 10 s on 4 vCPUs (AMD EPYC).", "Together these used 84 vCPU-seconds."]}}